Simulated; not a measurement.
{"formula": "La6Ir2C", "space_group": "P2_1/c", "property": "electric field gradients and quadrupole couplings", "method": {"name": "r²SCAN", "program": "dft", "known_error": "These runs use's own PAW data, which differ from the ground state's."}, "notes": ["The gradients are for atoms at rest. Vzz is the tensor's principal value of largest size. A coupling is the size of eQVzz/h, for the isotope's tabulated quadrupole moment Q (Stone, IAEA, INDC(NDS)-0833, 2021). A site's number counts its element's sites in the structure's order.", "Spin–orbit coupling is left out, which can move the gradients at and beside Ir. In our tests it moved some heavy elements' by next to nothing, and Bi's in Bi₂Se₃ by over half.", "At La1, La2, La3 and C, a coarser mesh of k-points may change the gradient by up to a quarter, or by 0.04 × 10²¹ V/m² where it is small."], "caution": "Some of these results are doubtful; see the notes after them.", "values": {"sites": {"La1": {"Vzz_1e21_V_per_m2": -11.6, "asymmetry": 0.66, "isotope": "139La", "quadrupole_coupling_size_MHz": 57.8, "highest_NQR_line_MHz": 11.8}, "La2": {"Vzz_1e21_V_per_m2": 15.3, "asymmetry": 1.0, "isotope": "139La", "quadrupole_coupling_size_MHz": 76.1, "highest_NQR_line_MHz": 14.6}, "La3": {"Vzz_1e21_V_per_m2": 15.5, "asymmetry": 0.82, "isotope": "139La", "quadrupole_coupling_size_MHz": 77.1, "highest_NQR_line_MHz": 15.4}, "Ir": {"Vzz_1e21_V_per_m2": 28.3, "asymmetry": 0.14, "Vzz_axis": "towards a neighbouring La", "isotope": "191Ir", "quadrupole_coupling_size_MHz": 558, "highest_NQR_line_MHz": 280}, "C": {"Vzz_1e21_V_per_m2": -0.31, "asymmetry": 0.4}}}, "structure": {"cell": {"a": 6.887, "b": 7.388, "c": 11.968, "beta": 123.23}, "sites": [["La", "4e", 0.1136, 0.0593, 0.2404], ["La", "4e", 0.2415, 0.6904, 0.0693], ["La", "4e", 0.3739, 0.1701, 0.0607], ["Ir", "4e", 0.304, 0.0978, 0.7617], ["C", "2a", 0, 0, 0]], "relaxed_in": "r²SCAN", "starting_structure": "a calculated one from the Alexandria database"}, "ground_state": {"method": "r²SCAN", "program": "dft", "energy_above_hull_meV_per_atom": 32, "magnetic_order": "none"}, "notes_on_the_results": {"notes": ["Among the atoms of Ir, Vzz lies along 2 different directions.", "By Löwdin's projections in the DFT code, Ir's d orbitals hold 8.07 electrons, and dxy + dx²−y² − (dxz + dyz)/2 − dz² is +0.06, with z along the axis of Vzz. These counts move charge from anions to cations, so they compare only between sites with like neighbours, and to about 0.03 electron. A positive imbalance makes Vzz more positive, but uneven p orbitals, which aren't counted, often outweigh it.", "The gradient at Ir is less sure than the known error says.", "Where the asymmetry is near 1, Vzz's sign and axis say little."]}, "run_times": {"this_property": ["r²SCAN single point with electric field gradients (18 atoms, 400 k-points): 1.8 min on 16 vCPUs (Intel Xeon).", "r²SCAN single point with electric field gradients on a coarser k-mesh as a check (18 atoms, 200 k-points): 4.1 min on 4 vCPUs (Intel Xeon).", "r²SCAN single point (18 atoms, 200 k-points): 47 s on 16 vCPUs (AMD EPYC).", "Together these used 58 vCPU-minutes."]}}